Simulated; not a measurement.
{"formula": "Ti2Fe5AlB2", "space_group": "P4/mbm", "property": "orbital make-up of the electronic states", "method": {"name": "r²SCAN, with Löwdin's projections of the states", "program": "our DFT code", "known_error": "In our tests on 61 crystals, our DFT code and VASP agreed within 0.05 eV on a centre and 1 point on a share nine times in ten, but another choice of orbitals often changes a share by 10 to 60% of itself, and typically moves a centre by 0.1 eV, or by 0.3 for an early metal's d and 0.7 for a metal's p."}, "notes": ["Our DFT code projects the states on free atoms' orbitals, made orthogonal by Löwdin's method, and our own script averages over energy, so counts and shares are approximate.", "A shell's centre is the mean energy of the middle 80% of its filled states, over all its element's atoms, and its marks are the means around their 10% and 90% points. Its count includes its share of the bonds, so a formally empty shell has one too.", "Energies are from the Fermi level, and states are counted down to −12 eV, or −17 for Ti 3d, Al 3p and B 2p. A shell may have gaps between its marks, so its centre is a mean and needn't be a level. Weight in a distant band can pull a mark far out, and the centre too.", "Densities of states are of both spins, and are converged to about 5%, except beside narrow peaks and in dips. Those at the Fermi level are averaged over about 0.1 eV, so beside a steep edge they take in its tail.", "The rest of the states lies in shells that aren't named, such as most elements' outer s, or in no orbital, as between the atoms. Most metals' empty p shells aren't projected on, so their neighbours' counts and shares take in part of that weight.", "The remaining notes are on the crystal's structure and ground state.", "r²SCAN puts the magnetic metals Cr, Fe and Co too low in energy beside many of their compounds, so one that has been made can seem unstable, most of all where that element is among its competing phases.", "r²SCAN can give a metal moments that are too large, or that the real one lacks, and can choose the wrong order."], "values": {"filled_shells": {"Ti 3d": {"electrons_per_atom": 2.9, "centre_eV": -2.31, "lower_mark_eV": -5.2, "upper_mark_eV": -0.7}, "Fe 3d": {"electrons_per_atom": 6.9, "centre_eV": -2.32, "lower_mark_eV": -4.5, "upper_mark_eV": -0.7}, "Al 3p": {"electrons_per_atom": 2.5, "centre_eV": -3.59, "lower_mark_eV": -6.9, "upper_mark_eV": -1.3}, "B 2p": {"electrons_per_atom": 2.7, "centre_eV": -4.19, "lower_mark_eV": -6.4, "upper_mark_eV": -1.8}}, "states_at_the_fermi_level_per_eV_per_atom": 0.6, "mean_states_per_eV_per_atom_in_ranges_from_the_fermi_level": {"−1.5 to 0 eV": 0.87, "−0.3 to 0 eV": 0.64, "0 to 0.3 eV": 0.64, "0 to 1.5 eV": 0.78}, "shares_at_the_fermi_level_percent": {"Fe 3d": 80, "Ti 3d": 10, "B 2p": 3, "Al 3p": 1, "the rest": 6}, "states_at_the_fermi_level_per_eV_per_atom_of_its_element": {"Ti 3d": 0.31, "Fe 3d": 0.96, "Al 3p": 0.076, "B 2p": 0.081}}, "structure": {"cell": {"a": 8.448, "c": 3.013}, "sites": [["Ti", "4g", 0.1751, 0.6751, 0], ["Fe", "2c", 0, 0.5, 0.5], ["Fe", "8j", 0.0685, 0.2196, 0.5], ["Al", "2a", 0, 0, 0], ["B", "4g", 0.3775, 0.8775, 0]], "relaxed_in": "r²SCAN", "starting_structure": "a calculated one from the Alexandria database"}, "ground_state": {"method": "r²SCAN", "program": "our DFT code", "energy_above_hull_meV_per_atom": 153, "magnetic_order": "ferrimagnetic"}, "notes_on_the_results": {"notes": ["Within 1.5 eV of the Fermi level the density of states, per eV and atom and averaged over about 0.1 eV, is highest (1.28) at the lower end of that range. Within 1.5 eV of the Fermi level it is lowest (0.49) at +0.50 eV."]}, "run_times": {"this_property": ["Our DFT code, r²SCAN single point with density of states (20 atoms, 300 k-points, 1,408-point k-mesh for the density of states, spin-polarised): 89 s on 16 vCPUs (AMD EPYC)."]}}